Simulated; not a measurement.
{"series": "Ions by the loss of Me from PH₃₋ₙMeₙ, in the gas", "what_changes": "the number of H ligands that Me replaces, n", "about": "These values are gathered from the members' own records, and the series may have further members that aren't given here. A pair of members is compared in the methods that have both. The methods disagree on it if two put it in opposite orders, each by more than any stated margin, and it's otherwise too close to tell if one is within that margin. Signs are counted likewise. A percentage is null where the mean size is within the margin. Agreement between methods doesn't show that they're right.", "quantities": [{"quantity": "the threshold at 0 K of dissociative attachment, with the electron on what is lost, in eV", "methods_and_checks": ["A threshold is the least energy that an electron has to bring for the parts at rest, with no barrier or resonance calculated, and a negative one means that the step gives out energy. Single points in PySCF, in a triple-zeta basis with diffuse functions (quadruple zeta for CCSD(T)), on ωB97X-D3(BJ) structures, with a shared spin–orbit shift and, unless the value is vertical, zero-point energy. A member may never have been made. Each ion has the lowest form that any start reached. Other isomers weren't searched for, and may lie lower. Thresholds of attachment aren't checked against measurements."], "members": [{"member": "e⁻ + PH2Me → PH2 + CH3⁻", "ωB97M-V": 3.01, "PBE0-D3(BJ)": 3.03, "r²SCAN-D4": 2.88, "B2GP-PLYP-D3(BJ)": 2.97, "CCSD(T)": 2.92}, {"member": "e⁻ + PHMe2 → PHMe + CH3⁻", "ωB97M-V": 3.06, "PBE0-D3(BJ)": 3.07, "r²SCAN-D4": 2.92, "B2GP-PLYP-D3(BJ)": 3.02, "CCSD(T)": 2.99}, {"member": "e⁻ + PMe3 → PMe2 + CH3⁻", "ωB97M-V": 3.1, "PBE0-D3(BJ)": 3.09, "r²SCAN-D4": 2.95, "B2GP-PLYP-D3(BJ)": 3.06, "CCSD(T)": 3.05}], "agreement": {"margin": 0.05, "all methods": {"on_each_member's_sign": {"agree": 3, "disagree": 0}, "on_each_pair's_order": {"agree": 1, "disagree": 0, "too_close_to_tell": 2}}, "PBE0-D3(BJ) against ωB97M-V": {"on_each_member's_sign": {"agree": 3, "disagree": 0}, "on_each_pair's_order": {"agree": 1, "disagree": 0, "too_close_to_tell": 2}, "mean_difference": 0.00667, "mean_absolute_difference_as_percent_of_the_mean_size": 0.4, "mean_absolute_difference_in_changes_between_members_as_percent_of_their_mean_size": 33.3}, "r²SCAN-D4 against ωB97M-V": {"on_each_member's_sign": {"agree": 3, "disagree": 0}, "on_each_pair's_order": {"agree": 1, "disagree": 0, "too_close_to_tell": 2}, "mean_difference": -0.14, "mean_absolute_difference_as_percent_of_the_mean_size": 4.6, "mean_absolute_difference_in_changes_between_members_as_percent_of_their_mean_size": 22.2}, "B2GP-PLYP-D3(BJ) against ωB97M-V": {"on_each_member's_sign": {"agree": 3, "disagree": 0}, "on_each_pair's_order": {"agree": 1, "disagree": 0, "too_close_to_tell": 2}, "mean_difference": -0.04, "mean_absolute_difference_as_percent_of_the_mean_size": 1.3, "mean_absolute_difference_in_changes_between_members_as_percent_of_their_mean_size": 0.0}, "CCSD(T) against ωB97M-V": {"on_each_member's_sign": {"agree": 3, "disagree": 0}, "on_each_pair's_order": {"agree": 1, "disagree": 0, "too_close_to_tell": 2}, "mean_difference": -0.07, "mean_absolute_difference_as_percent_of_the_mean_size": 2.3, "mean_absolute_difference_in_changes_between_members_as_percent_of_their_mean_size": 44.4}}}, {"quantity": "the threshold at 0 K of dissociative ionisation, in eV", "methods_and_checks": ["A threshold is the least energy that an electron has to bring for the parts at rest, with no barrier or resonance calculated, and a negative one means that the step gives out energy. Single points in PySCF, in a triple-zeta basis with diffuse functions (quadruple zeta for CCSD(T)), on ωB97X-D3(BJ) structures, with a shared spin–orbit shift and, unless the value is vertical, zero-point energy. A member may never have been made. Each ion has the lowest form that any start reached. Other isomers weren't searched for, and may lie lower. The check that follows covers only the members that are marked as within it. On 16 measured thresholds of dissociative ionisation (of halomethanes, three hydrides and three carbonyls), ωB97M-V is off by a mean of 0.25 eV (2.1%), which passes the limit of 3% that was set beforehand, as do its trends."], "members": [{"member": "e⁻ + PH2Me → PH2⁺ + CH3 + 2 e⁻", "ωB97M-V": 12.74, "PBE0-D3(BJ)": 12.95, "r²SCAN-D4": 12.91, "B2GP-PLYP-D3(BJ)": 12.71, "CCSD(T)": 12.77}, {"member": "e⁻ + PHMe2 → PHMe⁺ + CH3 + 2 e⁻", "ωB97M-V": 11.66, "PBE0-D3(BJ)": 11.79, "r²SCAN-D4": 11.68, "B2GP-PLYP-D3(BJ)": 11.67, "CCSD(T)": 11.75}, {"member": "e⁻ + PMe3 → PMe2⁺ + CH3 + 2 e⁻", "ωB97M-V": 10.92, "PBE0-D3(BJ)": 11.0, "r²SCAN-D4": 10.86, "B2GP-PLYP-D3(BJ)": 10.93, "CCSD(T)": 11.05}], "agreement": {"margin": 0.05, "all methods": {"on_each_member's_sign": {"agree": 3, "disagree": 0}, "on_each_pair's_order": {"agree": 3, "disagree": 0}}, "PBE0-D3(BJ) against ωB97M-V": {"on_each_member's_sign": {"agree": 3, "disagree": 0}, "on_each_pair's_order": {"agree": 3, "disagree": 0}, "mean_difference": 0.14, "mean_absolute_difference_as_percent_of_the_mean_size": 1.2, "mean_absolute_difference_in_changes_between_members_as_percent_of_their_mean_size": 7.1}, "r²SCAN-D4 against ωB97M-V": {"on_each_member's_sign": {"agree": 3, "disagree": 0}, "on_each_pair's_order": {"agree": 3, "disagree": 0}, "mean_difference": 0.0433, "mean_absolute_difference_as_percent_of_the_mean_size": 0.7, "mean_absolute_difference_in_changes_between_members_as_percent_of_their_mean_size": 12.6}, "B2GP-PLYP-D3(BJ) against ωB97M-V": {"on_each_member's_sign": {"agree": 3, "disagree": 0}, "on_each_pair's_order": {"agree": 3, "disagree": 0}, "mean_difference": -0.00333, "mean_absolute_difference_as_percent_of_the_mean_size": 0.1, "mean_absolute_difference_in_changes_between_members_as_percent_of_their_mean_size": 2.2}, "CCSD(T) against ωB97M-V": {"on_each_member's_sign": {"agree": 3, "disagree": 0}, "on_each_pair's_order": {"agree": 3, "disagree": 0}, "mean_difference": 0.0833, "mean_absolute_difference_as_percent_of_the_mean_size": 0.7, "mean_absolute_difference_in_changes_between_members_as_percent_of_their_mean_size": 5.5}}}, {"quantity": "the threshold at 0 K of dissociative attachment, with the electron on what remains, in eV", "methods_and_checks": ["A threshold is the least energy that an electron has to bring for the parts at rest, with no barrier or resonance calculated, and a negative one means that the step gives out energy. Single points in PySCF, in a triple-zeta basis with diffuse functions (quadruple zeta for CCSD(T)), on ωB97X-D3(BJ) structures, with a shared spin–orbit shift and, unless the value is vertical, zero-point energy. A member may never have been made. Each ion has the lowest form that any start reached. Other isomers weren't searched for, and may lie lower. Thresholds of attachment aren't checked against measurements."], "members": [{"member": "e⁻ + PH2Me → PH2⁻ + CH3", "ωB97M-V": 1.83, "PBE0-D3(BJ)": 1.82, "r²SCAN-D4": 1.62, "B2GP-PLYP-D3(BJ)": 1.81, "CCSD(T)": 1.76}, {"member": "e⁻ + PHMe2 → PHMe⁻ + CH3", "ωB97M-V": 2.25, "PBE0-D3(BJ)": 2.24, "r²SCAN-D4": 2.05, "B2GP-PLYP-D3(BJ)": 2.21, "CCSD(T)": 2.17}, {"member": "e⁻ + PMe3 → PMe2⁻ + CH3", "ωB97M-V": 2.55, "PBE0-D3(BJ)": 2.55, "r²SCAN-D4": 2.36, "B2GP-PLYP-D3(BJ)": 2.5, "CCSD(T)": 2.48}], "agreement": {"margin": 0.05, "all methods": {"on_each_member's_sign": {"agree": 3, "disagree": 0}, "on_each_pair's_order": {"agree": 3, "disagree": 0}}, "PBE0-D3(BJ) against ωB97M-V": {"on_each_member's_sign": {"agree": 3, "disagree": 0}, "on_each_pair's_order": {"agree": 3, "disagree": 0}, "mean_difference": -0.00667, "mean_absolute_difference_as_percent_of_the_mean_size": 0.3, "mean_absolute_difference_in_changes_between_members_as_percent_of_their_mean_size": 1.4}, "r²SCAN-D4 against ωB97M-V": {"on_each_member's_sign": {"agree": 3, "disagree": 0}, "on_each_pair's_order": {"agree": 3, "disagree": 0}, "mean_difference": -0.2, "mean_absolute_difference_as_percent_of_the_mean_size": 9.0, "mean_absolute_difference_in_changes_between_members_as_percent_of_their_mean_size": 2.8}, "B2GP-PLYP-D3(BJ) against ωB97M-V": {"on_each_member's_sign": {"agree": 3, "disagree": 0}, "on_each_pair's_order": {"agree": 3, "disagree": 0}, "mean_difference": -0.0367, "mean_absolute_difference_as_percent_of_the_mean_size": 1.7, "mean_absolute_difference_in_changes_between_members_as_percent_of_their_mean_size": 4.2}, "CCSD(T) against ωB97M-V": {"on_each_member's_sign": {"agree": 3, "disagree": 0}, "on_each_pair's_order": {"agree": 3, "disagree": 0}, "mean_difference": -0.0733, "mean_absolute_difference_as_percent_of_the_mean_size": 3.3, "mean_absolute_difference_in_changes_between_members_as_percent_of_their_mean_size": 1.4}}}]}